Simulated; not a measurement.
{"formula": "CsTlMnCl4", "space_group": "P2_1/m", "property": "Bader charges", "method": {"name": "r²SCAN+U+rVV10 (U = 1.7 eV on Mn), with Bader's analysis of the density", "program": "our DFT code", "known_error": "In our tests on over 100 crystals, our DFT code's and VASP's mean charges of an element differed by 0.01 e in the median, and by about 0.3 e at most, in perchlorates, where our DFT code's match a calculation with all the electrons."}, "notes": ["A Bader charge is not an oxidation state: in a salt it's usually smaller, and in an alloy it also counts how the atoms share the space.", "Our own script averages the atoms' charges, and gives any maximum of the density on a bond between two like atoms of a non-metal or metalloid to those atoms.", "The values leave out spin–orbit coupling.", "The remaining notes are on the crystal's structure and ground state.", "In our tests on five chlorides and bromides, the gap in r²SCAN with a U was up to 1.5 eV too narrow.", "With spin–orbit coupling a gap in r²SCAN+U+rVV10 is usually too narrow, so it needn't be nearer the real one than the gap without.", "r²SCAN+U+rVV10 can choose the wrong magnetic order, or give one to a crystal that really has none."], "structure": {"cell": {"a": 6.428, "b": 7.179, "c": 10.125, "beta": 113.59}, "sites": [["Cs", "2e", 0.1493, 0.25, 0.4047], ["Tl", "2e", 0.3248, 0.25, 0.984], ["Mn", "2e", 0.6788, 0.25, 0.788], ["Cl", "2e", 0.8804, 0.25, 0.0423], ["Cl", "2e", 0.9081, 0.25, 0.6586], ["Cl", "4f", 0.556, 0.4858, 0.2715]], "relaxed_in": "r²SCAN+U+rVV10 (U = 1.7 eV on Mn)", "starting_structure": "a calculated one from the Alexandria database"}, "values": {"mean_charges_e": {"Cs": 0.88, "Tl": 0.75, "Mn": 1.37, "Cl": -0.75}, "mean_basin_volumes_Å3": {"Cs": 38.2, "Tl": 30.5, "Mn": 13.2, "Cl": 33.1}}, "ground_state": {"method": "r²SCAN+U+rVV10", "program": "our DFT code", "energy_above_hull_meV_per_atom": 54, "magnetic_order": "antiferromagnetic"}, "run_times": {"this_property": ["Our DFT code, r²SCAN+U+rVV10 single point with Bader charges (14 atoms, 90 k-points, spin-polarised): 1.8 min on 16 vCPUs (Intel Xeon)."]}}